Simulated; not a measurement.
{"film": "Ni", "face": "Ni(111)", "precursor": "Ni(dmap)2", "co_reactants": ["CH3CH2I", "H2"], "abbreviations": {"Hdmap": "1-dimethylamino-2-propanol, C5H13NO", "dmap": "1-dimethylamino-2-propoxide, C5H12NO"}, "about": "A calculated cycle of thermal atomic layer deposition (ALD), in growth on one face of the film itself, so it says nothing of nucleation on another material. Its values are calculated, and use a measurement only where they say so. The precursor and the process may never have been tried, and volatility wasn't calculated. * marks an adsorbed species, (g) a gas and (s) a solid. Formulas show which atoms are joined, and no multiple bonds.", "caveat": "In rev-vdW-DF2's tests of this slab with Cl, CO and an adatom, a finer k-mesh than the energies' moved an energy of adsorption by up to 0.01 eV (0.8%), a wider cell (where the site was the same) by 0.007 eV (0.4%), and more held layers by 0.01 eV (0.6%), where the percentages are of those energies' mean size. r²SCAN+rVV10 makes the clean slab a stronger magnet than rev-vdW-DF2 does (0.81 μB an atom against 0.65), and can stand apart on it: counted from CH₄ and H₂, it puts a C atom 0.48 eV higher, against at most 0.13 on the pure metals without spin.", "series": ["Thermal ALD on Ni(111) with CH3CH2I and then H2, in which the metal's precursor changes", "Thermal ALD on Ni(111) from Ni(dmap)2, in which the co-reactant changes", "Thermal ALD from Ni(dmap)2 and CH3CH2I and then H2, in which the film or its face changes"], "conditions": "Ni(dmap)2 at 10 Pa for 2 s, then CH3CH2I at 100 Pa for 10 s, then H2 at 100 Pa for 10 s, each followed by 5 s in vacuum.", "method": {"slab": "The slab was cut from the crystal at rev-vdW-DF2's lattice (a = 3.497 Å), and is 6.1 Å thick, with its lowest 50% of atoms held. It's a magnet in rev-vdW-DF2, with up to 0.7 μB on an atom, and the learned potentials that proposed its structures take no spin.", "dft": "Plane-wave PAW DFT in our DFT code. Each adsorbed fragment and each step was calculated alone on a slab about 11 to 14 Å wide. Learned potentials proposed poses and paths, and rev-vdW-DF2 gave the structures and the adsorbates' harmonic vibrations. r²SCAN+rVV10, optB88-vdW and RPBE are single points on those. optB88-vdW is close kin to rev-vdW-DF2, so their agreement shows little. RPBE has no dispersion, and can leave a molecule unbound on those structures, which acts as a false barrier to its landing, so its kinetics means little for bulky precursors.", "network": "The steps were listed by rule: the loss of each ligand, the scissions of small fragments, chosen transfers of H and of ligands, and the ways to volatile products. A step outside that list may be faster. A metal complex or silane that any of our cycles doses is taken only in the pose in which it lands, even where a step makes it on the face. Some have a form that is lower by 0.2 to about 2 eV, so such a step can be far too slow. A larger ligand breaks down only by the one or two routes that a rough search with the learned potential PET-MAD found easiest, and takes H in one order. That choice matters: for one Ru precursor, adding other cycles' carbon fragments cut the growth 7 to 600 times, and the precursor's own deposition thousands of times.", "rates": "Harmonic transition-state theory, on the adsorbates' own modes less a saddle's lowest, with those under 50 cm⁻¹ raised to that, and ideal gases with their full entropy. There's no tunnelling, and equivalent paths count once. Diffusion and a molecule's landing in its adsorbed state are assumed to have no barrier. An atom joins or leaves a solid, with no barrier, as a bare adatom. On a flat face a lone one usually lies well above the solid, so the last ligand may leave more easily at a real step or island. A metal atom can also do so with one of the face's O, as at a kink, and in a further run with one halogen. Either can give etching, which may or may not be real. Where DFT's layers of a compound film's own elements, or of Al or Zn, gather into islands, atoms also pass straight between those and the solids, which can speed etching as well as growth, though a step's values are a lone adatom's. Other atoms first have to leave theirs.", "simulation": "Our own mean-field rate equations, with 15 sites a nm² and nothing fitted to measurements, ran from the clean face for up to 100 cycles. Residues can go on building up for thousands, so even a growth that isn't marked as still changing may later fall, or stop. By-products never return, one with a metal, Si or B but no C or H leaves no faster than its vapour pressure in that functional allows (where it isn't also a reactant, and the calculated solids and 100 Pa of O2 can make it up; RPBE's is often many powers of ten above the others', and can give false etching), and the face keeps its structure. In a cycle, residues stay on top and block the face, and a solid that their chemical potentials favour is only noted. The precursor was also run by itself, on the steps that all its cycles on this face share, and once more with its metal's carbides, nitrides, oxides and phosphides free to grow and one atomic layer of the film within reach. Any carbon of its own can also become graphite, with no barrier, in a third such run, and in no other. In those three its own O, and its N except on a nitride, are crowded as its other fragments are. No other solid has a surface of its own, so the model can miss the growth of an oxide that ends a real window. The cycles ended sooner only where they repeated exactly, or were very slow to integrate. Any others are marked as still changing if their deposit varied by over 5% plus 0.005 atoms a nm² in the last 30, unless they swing. A swing's mean can depend on the time steps. Bare foreign adatoms that are under 1e-20 a site name no solid, unless the face also holds islands of them, or bare carbon chains.", "crowding": "A fragment's binding weakens as in DFT's layers of it, or of one with the same two or more atoms other than H, and steeply beyond the densest, which a small cell can make too sharp for a large ligand. Any other, and NH3, is raised by the layer's spreading pressure times its van der Waals footprint, and if it's volatile by at most its binding. Any attraction in DFT's layers is left out, unless single atoms gather into islands. A gas with a calculated vapour pressure counts as volatile above 1e-4 Pa, a sharp switch that can itself start or stop the growth. Only this cycle's own layers lend their curves, so another cycle on this face may crowd the same fragment differently. A molecule that may lie on top of the layer takes almost no room, so one that evaporates slowly can pile up past a layer. A metal complex's saddle is raised as its reactants are, and any other by the mean of its two sides. There are no hydrogen bonds between unlike species, so NH3 and H2O are hindered too much. In 5678 of our rev-vdW-DF2 calculations of a fragment or a saddle in a layer of another, made after this rule was chosen, the mean rise was 0.52 eV, and 0.80 eV by this rule, whose mean error was 0.50 eV (77% of the rises' mean size). 40% of those layers were of O, CO, Cl or F, and 75% on pure metals. A full layer can jam, since a step's products need their whole size in it, which can give a false lack of growth. Growth can be very sensitive to those sizes: making one residue 7% smaller cut one cycle's a hundredfold, and giving fragments that differ only in H their own sizes, in place of one, moved some onsets by over 200 K, in several functionals alike. The model also assumes that H crowds only H, that bare metal atoms crowd only each other, that a co-reactant's own O, N, halogen, Si, B, Al or Zn species crowd only each other (but for O beside a halide or oxide precursor), and that all the rest crowd each other. In DFT's layers those groups do crowd each other. The assumption stands in for a real layer's defects and for reactions on top of it, so the groups' amounts can add up to more than a real face holds. One further run has a single group. Where a layer was calculated in two cells, and its lone fragment binds more strongly in the wider one than in the narrower, that gain is left out, as is any smaller repulsion."}, "checks_against_measurements": ["This model missed our pass mark against published processes (70% of each outcome right, and temperatures within 50 K, better than guessing their median and 75% in order). So did an earlier version, whose cases guided its changes. It ran at its own doses, on flat faces, and is fitted to no case, but wasn't built blind to any. Growth counted, self-limited or not, at any temperature that the paper tried, unless one foreign solid stayed favoured. The figures are rev-vdW-DF2's. Its new cases are too few for a pass. Of 6 processes that grew the metal, it grew it in 3, but all of those are just old cases with one more dose. In 6 that grew an oxide or a nitride, it grew no metal, but nothing else either. For 7 precursors, its temperatures of decomposition were a mean 219 K from the published ones (42% of the absolute temperature; +162 K with its sign), or 120 K (23%; +40 K) if their carbon can become graphite, against 85 K for guessing their median. Many of the published ones are only upper bounds, and one is disputed. On the old cases, which are no test of the changes, it grew the metal in 19 of the 24 that did (RPBE in 4, and rev-vdW-DF2 in 2 if every adsorbate crowds every other), and wrongly in 3 of the 11 that didn't. It was off by 78 K (16%; +58 K) in 18 lowest reported temperatures of growth, against 47 K for guessing, and by 267 K (50%; +255 K) in 8 of decomposition, or 126 K (24%; +37 K) with graphite, against 86 K. Temperatures outside 50 to 650 °C count as those ends, and without graphite 9 of the 15 precursors didn't decompose below 650 °C. Most of the processes that grew the metal burn the ligands of Ru, Rh or Ir, and none confirms the model's growth from a chloride, or of a silicide or an aluminide.", "The model also missed our pass mark on published processes for Co, Cu, Ni, Pt, W and four nitrides, with no silicide or aluminide among them. They were listed beforehand, but the model was then changed after runs on closely related cycles, and a few weren't calculated. In rev-vdW-DF2 it grew the metal in 13 of 15 that did (7 if every adsorbate crowds every other, and 4 in RPBE), though two of those were only a Cu precursor's own decomposition. The count stayed at 13 until more of nitrogen's steps were added, which made it 14, but that came after these results had been seen, so the gain is no test. It grew the metal in just 2 of 12 more that had been set aside as poorer tests. It grew a conducting nitride in 2 of 10 that did, and only from 450 °C. Of 28 that gave an oxide, another nitride or nothing, it wrongly grew the conductor in 11 (4 with that crowding), and nothing in 14. With O₂ or O₃ as the only co-reactant, all 12 processes of Co, Cu, Ni and W really gave oxides, but it gave the metal in 7. It was off by a mean 122 K (23% of the absolute temperature; +89 K with its sign) in 11 lowest reported temperatures of growth, most of all on the nitrides, against 79 K for guessing their median. In 11 temperatures of decomposition, many only bounds and none on Cu or Ni, it was off by 264 K (51%; +264 K), or 135 K (26%; +84 K) with graphite, against 66 K. Those figures count as 650 °C the 2 that didn't grow below that, and the 7 that didn't decompose (1 with graphite).", "Against the tabulated enthalpies of 26 whole reactions of 12 precursors (halides, carbonyls and RuO₄), for each molecule of precursor, the mean absolute error was 1.57 eV (47% of the mean size) in rev-vdW-DF2, 1.59 (47%) in r²SCAN+rVV10, 1.94 (57%) in optB88-vdW and 1.76 (52%) in RPBE. Every one was too far uphill in every method, so the methods' spread doesn't show this error. VASP repeated three of them in all but RPBE, and was a further 0.05 to 0.36 eV uphill (2% to 13% of the error). In rev-vdW-DF2, 93 differences between them of over 0.3 eV (5.1 on average) were 15% off, and 95% had the right sign. So rev-vdW-DF2 missed our pass mark (0.5 eV and 15%). For 3 that burn two precursors' ligands, the mean absolute error was 5.53 eV (8.9% of the mean size) in rev-vdW-DF2, 4.46 (7.1%) in r²SCAN+rVV10, 5.67 (9.1%) in optB88-vdW and 4.88 (7.8%) in RPBE. So rev-vdW-DF2 missed our pass mark (the same).", "Against 15 barriers of small molecules on Ru, Rh, Ir and NiAl, derived from measurements (three are those of functionals that match molecular beams, one of them RPBE), the mean absolute error was 0.41 eV (46% of the mean size) in rev-vdW-DF2, 0.50 (55%) in r²SCAN+rVV10, 0.35 (39%) in optB88-vdW and 0.16 (18%) in RPBE. On average rev-vdW-DF2 put the 7 from the gas 0.56 eV (77%) too low, the 5 splittings on the surface 0.29 eV (31%) too low and the 3 recombinations 0.28 eV (22%) too high. In rev-vdW-DF2, 29 differences between them of over 0.2 eV (0.87 on average) were 58% off, and 86% had the right sign. So rev-vdW-DF2 missed our pass mark (0.2 eV and 25%, with differences under 50% off and 85% right in sign). RPBE met it. Trends between faces are barely tested. No measured case had a halogen, a precursor or a large ligand, or was on Mo or a silicide.", "Against 9 binding energies of H, O and small molecules on Ru, Rh and Ir, derived from measurements, the mean absolute error was 0.33 eV (29% of the mean size) in rev-vdW-DF2, 0.49 (43%) in r²SCAN+rVV10, 0.33 (29%) in optB88-vdW and 0.29 (25%) in RPBE. In rev-vdW-DF2, all of them were too strong. RPBE's error is mostly that of NH₃ and two alkanes, which it binds too weakly or not at all. In rev-vdW-DF2, 7 differences between them of over 0.2 eV (0.61 on average) were 25% off, and 100% had the right sign. So rev-vdW-DF2 missed our pass mark (0.2 eV and 25%, with differences under 50% off and 85% right in sign). Trends between faces are barely tested. No measured case had a halogen, a precursor or a large ligand, or was on Mo or a compound."], "this_network": {"fragments": 85, "steps": {"with a saddle": 124, "with no saddle on their lowest proposed path": 2, "with an estimated top": 3, "dropped, since a fragment of theirs falls apart by itself": 4, "left out for want of a value": 1}, "layers": 18, "left_out": ["NH3* + I* → NH2* + HI*"]}, "how_steps_are_given": "Each functional's list is the reaction energy and the barrier (electronic, in eV), and log10 of the rate constant per second at 200, 300 and 400 °C. All are for the bare face, and count from reactants that lie apart, so crowding changes them. A rate is the constant times each reactant's coverage, and a landing's is for one site at its dose's pressure. The bonds and the prefactor are rev-vdW-DF2's, and the prefactor goes with the electronic barrier at 300 °C. The lists of fastest steps rank only scissions, chosen transfers and desorption, and not additions or most other reverse steps, which may be faster.", "cycle": {"simulation": "rev-vdW-DF2's at 275 °C", "outcome": "self-limited growth", "its last cycle's balance for each Ni atom, to two figures, without traces but with side reactions, which an endless supply of gas can make huge": "Ni(dmap)2(g) + 0.047 CH3CH2I(g) → Ni(s) + 1.8 CH3N(CH3)CH2C(CH3)O(g) + 0.16 C2H4(g) + 0.18 HCN(g) + 0.046 CO(g) + 0.82 H2(g) + 0.41 CH4(g) + 0.056 H2O(g)", "route": "One closed route along that cycle's net flows, for one unit of Ni. Others run beside it, so its net reaction needn't be the balance. On balance this route takes up no CH3CH2I and H2.", "net": {"reaction": "Ni(dmap)2(g) → Ni(s) + 2 CH3N(CH3)CH2C(CH3)O(g) + H2(g)", "electronic energy, and free energy at 200, 300 and 400 °C with each gas at 1 bar, in eV": {"rev-vdW-DF2": [1.03, -1.21, -1.61, -2.01], "r²SCAN+rVV10": [1.39, -0.84, -1.24, -1.64], "optB88-vdW": [1.13, -1.11, -1.51, -1.9], "RPBE": [0.17, -2.07, -2.47, -2.86]}, "agreement": "The functionals agree on the sign at 300 °C, where they differ by up to 1.23 eV, or 72% of its mean size.", "by_other_methods": {"about": "Enthalpy at 298 K, partly from measurement. The gases and the solid's free atoms are in each method, in Gaussians, with rev-vdW-DF2's vibrations. The atoms condense by their elements' measured enthalpies of sublimation (CRC Handbook, 2000), and a compound forms from its elements in rev-vdW-DF2. It has no spin–orbit coupling, whose lowering of a heavy atom would put deposition further downhill. No rate or simulation uses it. Against the tabulated enthalpies of 12 reductions of gaseous halides and oxides by H₂, the mean absolute error was 0.46 eV (20% of the mean size) in ωB97M-V, 0.55 (23%) in ωB97M(2) and 0.35 (15%) in CCSD(T). So ωB97M-V missed our pass mark (0.5 eV and 15%). On the 26 reactions by which the slabs' methods were checked, the mean absolute error was 0.72 eV (21% of the mean size) in ωB97M-V, 0.85 (25%) in ωB97M(2) and 0.32 (9.4%) in CCSD(T). On the 3 that burn ligands, the mean absolute error was 1.68 eV (2.7% of the mean size) in ωB97M-V, 1.68 (2.7%) in ωB97M(2) and 0.32 (2.1%) in CCSD(T) (on the 1 that gave a value). No scored case had Rh or Ir. The double hybrid ωB97M(2) can break down on Ni and Co complexes: it gives 4.0 eV for Ni(CO)4 → Ni + 4 CO, over twice CCSD(T)'s 1.9. No scored case had Co.", "enthalpy_at_25_°C_eV": {"CCSD(T)": 1.46, "ωB97M-V": 0.66, "ωB97M(2)": 1.64}}}, "doses": [{"dose": "Ni(dmap)2", "sum": "Ni(dmap)2(g) → Ni(s) + 2 CH3N(CH3)CH2C(CH3)O(g) + H2(g)", "steps": [{"step": "Ni(dmap)2(g) → Ni(dmap)2*", "rev-vdW-DF2": [-2.28, 0.0, 3.7, 3.7, 3.6], "r²SCAN+rVV10": [-2.98, 0.0, 3.7, 3.7, 3.6], "optB88-vdW": [-2.53, 0.0, 3.7, 3.7, 3.6], "RPBE": [0.22, 0.22, -3.9, -3.4, -3.0]}, {"step": "Ni(dmap)2* → Ni(CH3N(CH3)CH2C(CH3)O)(dmap)* + H*", "rev-vdW-DF2": [-0.42, 0.79, 7.4, 8.6, 9.5], "r²SCAN+rVV10": [-0.34, 1.04, 4.7, 6.4, 7.7], "optB88-vdW": [-0.31, 0.86, 6.6, 8.0, 9.0], "RPBE": [0.09, 0.63, 9.1, 10.0, 10.7], "bonds_at_the_saddle": "C–H 1.68 Å", "log10_prefactor": 15.6}, {"step": "Ni(CH3N(CH3)CH2C(CH3)O)(dmap)* → Ni(dmap)* + CH3N(CH3)CH2C(CH3)O*", "note": "Its lowest proposed path had no saddle. Any further barrier is the height of a pose on that path over the lowest one.", "rev-vdW-DF2": [0.13, 0.61, 7.5, 8.7, 9.6], "r²SCAN+rVV10": [0.05, 0.53, 8.3, 9.4, 10.2], "optB88-vdW": [0.16, 0.57, 7.9, 9.0, 9.9], "RPBE": [-0.26, 0.49, 8.8, 9.8, 10.5], "log10_prefactor": 14.1}, {"step": "Ni(dmap)* → Ni* + dmap*", "note": "Its lowest proposed path had no saddle. Any further barrier is the height of a pose on that path over the lowest one.", "rev-vdW-DF2": [0.31, 6.1, 7.0, 7.7], "r²SCAN+rVV10": [0.21, 0.36, 8.0, 8.6, 9.0], "optB88-vdW": [0.31, 0.56, 5.9, 6.9, 7.6], "RPBE": [0.78, 1.17, -0.6, 1.5, 3.0], "log10_prefactor": 11.8}, {"step": "dmap* → CH3N(CH3)CH2C(CH3)O* + H*", "rev-vdW-DF2": [0.16, 0.87, 5.5, 6.9, 7.9], "r²SCAN+rVV10": [1.0, 4.2, 5.8, 7.0], "optB88-vdW": [0.25, 0.97, 4.5, 6.1, 7.2], "RPBE": [0.39, 1.01, 4.1, 5.7, 6.8], "bonds_at_the_saddle": "C–H 1.50 Å", "log10_prefactor": 14.6}, {"step": "CH3N(CH3)CH2C(CH3)O* → CH3N(CH3)CH2C(CH3)O(g)", "times": "2", "rev-vdW-DF2": [1.6, 1.6, 3.7, 6.5, 8.5], "r²SCAN+rVV10": [2.11, 2.11, -1.7, 2.1, 4.8], "optB88-vdW": [1.68, 1.68, 2.9, 5.9, 7.9], "RPBE": [-0.38, 0.0, 13.0, 13.1, 13.1], "log10_prefactor": 20.6}, {"step": "2 H* → H2*, with no saddle by assumption", "note": "Many starts of H2* fell apart as they relaxed on the learned potential PET-MAD, so the simulation lets it split and rejoin with no saddle, beside any path that has one. DFT didn't test that.", "reaction_energy_eV": {"rev-vdW-DF2": 0.82, "r²SCAN+rVV10": 0.85, "optB88-vdW": 0.79, "RPBE": 0.76}}, {"step": "H2* → H2(g)", "rev-vdW-DF2": [0.26, 0.26, 11.8, 12.2, 12.4], "r²SCAN+rVV10": [0.35, 0.35, 10.9, 11.4, 11.7], "optB88-vdW": [0.2, 0.2, 12.5, 12.7, 12.9], "RPBE": [0.0, 0.0, 13.0, 13.1, 13.1], "log10_prefactor": 14.4}, {"step": "Ni* → Ni(s)", "reaction_energy_eV": {"rev-vdW-DF2": -1.17, "r²SCAN+rVV10": -1.26, "optB88-vdW": -1.11, "RPBE": -1.05}}]}]}, "competing_reactions": {"fastest_steps_of_each_reactant_and_ligand": {"Ni(dmap)2*": [{"step": "Ni(dmap)2* → Ni(CH3N(CH3)CH2C(CH3)O)(dmap)* + H*", "values": "as above"}, {"step": "Ni(dmap)2* → Ni(CH3N(CH2)CH2CH(CH3)O)(dmap)* + H*", "rev-vdW-DF2": [-0.37, 0.81, 5.6, 6.8, 7.7], "r²SCAN+rVV10": [-0.42, 0.89, 4.8, 6.2, 7.2], "optB88-vdW": [-0.21, 0.92, 4.5, 5.9, 6.9], "RPBE": [0.2, 1.14, 2.1, 4.0, 5.3], "bonds_at_the_saddle": "C–H 1.53 Å", "log10_prefactor": 14.0}, {"step": "Ni(dmap)2* + H* → Ni(dmap)* + Hdmap*", "note": "Its top is the highest of several saddles.", "rev-vdW-DF2": [0.39, 0.95, 4.1, 5.8, 7.0], "r²SCAN+rVV10": [0.66, 1.14, 2.0, 4.1, 5.5], "optB88-vdW": [0.41, 0.99, 3.7, 5.4, 6.7], "RPBE": [-0.14, 1.03, 3.2, 5.0, 6.3], "bonds_at_the_saddle": "Ni–O 1.96 Å, O–H 1.44 Å", "log10_prefactor": 14.1}, {"step": "Ni(dmap)2* → Ni(dmap)2(g)", "rev-vdW-DF2": [2.28, 2.28, -6.0, -1.9, 1.1], "r²SCAN+rVV10": [2.98, 2.98, -13.4, -7.9, -4.1], "optB88-vdW": [2.53, 2.53, -8.7, -4.0, -0.8], "RPBE": [-0.22, 0.0, 13.0, 13.1, 13.1], "log10_prefactor": 18.2}], "CH3CH2I*": [{"step": "CH3CH2I* → CH3CH* + H* + I*", "note": "Its top isn't a converged saddle, but is held where a learned potential's was. In DFT further bonds parted beyond its top. No minimum was found for CH3CHI*, whose pieces stand for it.", "rev-vdW-DF2": [-1.4, 8.9, 9.4, 9.7], "r²SCAN+rVV10": [-1.62, 0.25, 9.3, 9.7, 9.9], "optB88-vdW": [-1.26, 0.33, 8.5, 9.0, 9.4], "RPBE": [-0.99, 6.5, 7.4, 8.0], "log10_prefactor": 11.9}, {"step": "CH3CH2I* → C2H5* + I*", "note": "Its top isn't a converged saddle, but is held where a learned potential's was.", "rev-vdW-DF2": [-1.13, 7.9, 8.8, 9.4], "r²SCAN+rVV10": [-1.47, 0.41, 9.0, 9.6, 10.1], "optB88-vdW": [-1.04, 7.6, 8.5, 9.1], "RPBE": [-0.8, 0.75, 5.4, 6.7, 7.6], "log10_prefactor": 13.2}, {"step": "CH3CH2I* → CH3CH2I(g)", "rev-vdW-DF2": [1.1, 1.1, 4.9, 6.8, 8.1], "r²SCAN+rVV10": [1.18, 1.18, 4.0, 6.1, 7.5], "optB88-vdW": [1.11, 1.11, 4.8, 6.7, 8.0], "RPBE": [0.15, 0.15, 13.0, 13.1, 13.1], "log10_prefactor": 16.5}], "H2*": [{"step": "H2* → 2 H*", "rev-vdW-DF2": [-0.82, 0.07, 13.0, 13.1, 13.1], "r²SCAN+rVV10": [-0.85, 0.07, 13.0, 13.1, 13.1], "optB88-vdW": [-0.79, 0.1, 12.8, 12.9, 12.9], "RPBE": [-0.76, 0.09, 12.9, 13.0, 13.0], "bonds_at_the_saddle": "H–H 1.13 Å", "log10_prefactor": 13.7}, {"step": "H2* → H2(g)", "values": "as above"}], "dmap*": [{"step": "dmap* → CH3N(CH3)CH2C(CH3)O* + H*", "values": "as above"}, {"step": "dmap* → CH3N(CH2)CH2CH(CH3)O* + H*", "rev-vdW-DF2": [0.04, 0.88, 5.1, 6.4, 7.4], "r²SCAN+rVV10": [0.11, 0.9, 4.9, 6.3, 7.3], "optB88-vdW": [0.13, 0.99, 3.9, 5.5, 6.6], "RPBE": [0.28, 1.08, 2.9, 4.6, 5.9], "bonds_at_the_saddle": "C–H 1.53 Å", "log10_prefactor": 14.2}]}, "the_precursor_alone": {"about": "One dose and purge of the precursor on the clean face at 400 °C, in rev-vdW-DF2's simulation.", "gases_given_off_less_taken_up_per_nm2": {"CH3N(CH3)CH2C(CH3)O(g)": 92, "H2(g)": 63, "Ni(dmap)2(g)": -48, "HCN(g)": 3.1, "CO(g)": 2.8, "CO2(g)": 0.14, "C2H2(g)": 0.03}, "left_on_each_nm2": {"C2*": 4.7, "C*": 0.093}, "one_of_its_routes": "Ni(dmap)2(g) → Ni(s) + 2 CH3N(CH3)CH2C(CH3)O(g) + H2(g)", "steps": [{"step": "Ni(dmap)2(g) → Ni(dmap)2*", "values": "as above"}, {"step": "Ni(dmap)2* → Ni(CH3N(CH3)CH2C(CH3)O)(dmap)* + H*", "values": "as above"}, {"step": "Ni(CH3N(CH3)CH2C(CH3)O)(dmap)* → Ni(dmap)* + CH3N(CH3)CH2C(CH3)O*", "values": "as above"}, {"step": "Ni(dmap)* → Ni(CH3N(CH3)CH2C(CH3)O)* + H*", "rev-vdW-DF2": [0.11, 0.9, 5.8, 7.2, 8.2], "r²SCAN+rVV10": [0.34, 1.04, 4.4, 6.0, 7.2], "optB88-vdW": [0.17, 0.95, 5.3, 6.8, 7.8], "RPBE": [0.05, 0.99, 4.9, 6.4, 7.5], "bonds_at_the_saddle": "C–H 1.62 Å", "log10_prefactor": 15.1}, {"step": "Ni(CH3N(CH3)CH2C(CH3)O)* → Ni* + CH3N(CH3)CH2C(CH3)O*", "rev-vdW-DF2": [0.37, 0.68, 3.7, 4.9, 5.8], "r²SCAN+rVV10": [0.16, 0.35, 7.2, 7.8, 8.2], "optB88-vdW": [0.4, 0.71, 3.4, 4.7, 5.6], "RPBE": [1.12, 1.53, -5.4, -2.6, -0.6], "bonds_at_the_saddle": "Ni–O 2.56 Å", "log10_prefactor": 10.9}, {"step": "CH3N(CH3)CH2C(CH3)O* → CH3N(CH3)CH2C(CH3)O(g)", "times": "2", "values": "as above"}, {"step": "2 H* → H2*, with no saddle by assumption", "values": "as above"}, {"step": "H2* → H2(g)", "values": "as above"}, {"step": "Ni* → Ni(s)", "values": "as above"}]}, "by_thermodynamics": {"about": "Each reactant's most favourable overall reaction by itself or with the film, whatever its rate, among the calculated solids and this network's gases, by rev-vdW-DF2's free energy at 300 °C.", "Ni(dmap)2": {"reaction": "Ni(dmap)2(g) → Ni(s) + 3 C(s) + CO2(g) + N2(g) + 6 CH4(g)", "electronic energy, and free energy at 200, 300 and 400 °C with each gas at 1 bar, in eV": {"rev-vdW-DF2": [-3.19, -8.85, -9.89, -10.92], "r²SCAN+rVV10": [-3.03, -8.68, -9.73, -10.75], "optB88-vdW": [-3.25, -8.9, -9.94, -10.97], "RPBE": [-5.11, -10.76, -11.8, -12.83]}, "agreement": "The functionals agree on the sign at 300 °C, where they differ by up to 2.07 eV, or 20% of its mean size."}, "CH3CH2I": {"reaction": "1/2 Ni(s) + CH3CH2I(g) → 1/2 NiI2(s) + 3/4 C(s) + 5/4 CH4(g)", "electronic energy, and free energy at 200, 300 and 400 °C with each gas at 1 bar, in eV": {"rev-vdW-DF2": [-1.06, -1.09, -1.09, -1.08], "r²SCAN+rVV10": [-1.4, -1.42, -1.42, -1.42], "optB88-vdW": [-1.18, -1.21, -1.21, -1.2], "RPBE": [-0.65, -0.67, -0.67, -0.67]}, "agreement": "The functionals agree on the sign at 300 °C, where they differ by up to 0.75 eV, or 68% of its mean size."}, "H2": "none"}, "decomposition_in_the_gas": {"method": "Single points in Gaussian bases in our DFT code, on PBE0-D3(BJ) structures, for the single steps that a search with the learned potential OrbMol-v2 found likeliest. Saddles have transition-state theory's rates, and bonds that break without one a ceiling, from rejoining at every collision. The rates are for 10 Pa of the vapour in 100 Pa of N2, and are forward ones alone, so less is lost where the products rejoin. Surfaces, chains and routes of several steps aren't counted, and can be far faster. Against 5 measured rates of silanes' and aluminium alkyls' eliminations at high pressure, the rates were off by a mean factor of 18.1 in ωB97M-V, 19.8 in PBE0-D3(BJ) and 86.0 in r²SCAN-D4. As free-energy barriers, in ωB97M-V, 8 differences between them of over 0.2 eV (0.68 on average) were 29% off, and 100% had the right sign. So ωB97M-V missed our pass mark (tenfold, with differences under 50% off and 85% right in sign). No transition metal's rate was checked, nor the slowing at low pressure. These rates aren't in the simulation.", "Ni(dmap)2": {"fastest_at_400_°C": "Ni(dmap)2 → NiH(dmap) + CH3N(CH3)CH2C(CH3)O", "doubts": ["Some of these results are doubtful; see the notes after them."], "log10 of the calculated channels' forward rate per second at 200, 300 and 400 °C": {"ωB97M-V": [-4.7, -1.4, 0.9], "PBE0-D3(BJ)": [-3.3, -0.3, 1.9], "r²SCAN-D4": [-3.3, 0.2, 2.5], "ωB97M(2)": [-8.7, -3.2, 0.1], "CCSD(T)": [-6.8, -1.6, 0.8]}, "notes_on_the_results": {"doubts": ["The total lacks Ni(dmap)2 → Ni(dmap)(CH3) + CH3N(CH3)CH2CHO, which has no rate but may be faster.", "The fastest channel, Ni(dmap)2 → NiH(dmap) + CH3N(CH3)CH2C(CH3)O, needs a change of spin, so its real rate may be lower by many powers of ten.", "ωB97M-V's energy of Ni(dmap)2 → NiH(dmap) + CH3N(CH3)CH2C(CH3)O is 44 kJ/mol below CCSD(T)'s 293 (both electronic), so the main value is unsure.", "The energy of Ni(dmap)2 → NiH(dmap) + CH3N(CH3)CH2C(CH3)O by ωB97M(2) lies 49 kJ/mol outside the other functionals' 243 to 262 (all electronic). Either side may be wrong."]}}, "CH3CH2I": {"fastest_at_400_°C": "CH3CH2I → C2H5 + I", "log10 of a ceiling on the calculated channels' forward rate per second at 200, 300 and 400 °C": {"ωB97M-V": [-9.1, -5.1, -2.4], "PBE0-D3(BJ)": [-9.4, -5.3, -2.5], "r²SCAN-D4": [-8.0, -4.2, -1.5], "ωB97M(2)": [-10.2, -6.0, -3.1], "CCSD(T)": [-10.0, -5.8, -3.0]}}, "H2": {"fastest_at_400_°C": "H2 → 2 H", "log10 of a ceiling on the calculated channels' forward rate per second at 200, 300 and 400 °C": {"ωB97M-V": [-39.8, -31.6, -25.8], "PBE0-D3(BJ)": [-38.0, -30.1, -24.5], "r²SCAN-D4": [-39.4, -31.3, -25.6], "ωB97M(2)": [-39.8, -31.6, -25.8], "CCSD(T)": [-40.2, -31.9, -26.1]}}}}, "simulated_growth": {"about": "Simulated every 25 °C. Growth is the metal's atoms a nm² in the last cycle, and counts from 0.15. It's unlimited, as in chemical vapour deposition, if it's over 30 or if a dose of the precursor by itself still deposits over a quarter as much after 200 to 1,900 s of it, on the shared steps, which lack any traps or routes that this cycle's add. That deposit may then still be changing, by tenfold or more. What one reactant deposits otherwise is named at about that share, and etching is a net loss of the metal. Such rates assume an endless supply of gas. Self-limited growth needn't be saturated, since the cycle may clear the residues that stop a reactant by itself. A window is where growth is self-limited, the metal's share of the deposit is within 9 at.% of the film's, the precursor doesn't go on depositing with its residues, and no foreign solid is named. One is named only if it's favoured at the end of every dose (in unlimited growth, of the precursor's), among the elements and the incomplete set of compounds, nearly all binary, that were calculated. The face also has to hold over one atom a nm² of each of its foreign elements, even if only in whole ligands, so a solid may be favoured within a window too. Of several, the one that gains most for each of its atoms is named, though another may be more stable. Wherever growth passed those tests as self-limited, up to five cycles were also run with the precursor's dose 100 times as long, and likewise with that of any co-reactant with Al or Zn. The precursor's part of a deposit is its metal, and that co-reactant's is all the rest. Unless that part was then under 4.5 atoms a nm², or under 7.5 times the usual growth, whole runs followed with the dose 10 and 100 times as long, and one that swings gives its mean. A rise from one length to the next is steep if each usual dose's length adds over 0.15 atoms a nm², and over a quarter of the usual growth. Growth doesn't count as self-limited where that part passes 45 atoms a nm² (80 for the precursor on a metal, with a co-reactant of Si or B, or with one of Al or Zn where the precursor alone deposits under 0.15) with or after a steep rise, even if it then levels off. Where the hundredfold dose gave under 45, but over 13.5 and over 22.5 times the usual growth, a dose 1,000 times as long was run too, which counts only if its own rise is steep. All those runs start from the clean face, which a longer dose can poison sooner, so a rise can be missed. The amounts are given up to 400 °C, and not for the further runs. All four functionals put every checked deposition from a halide, a carbonyl or RuO4 too far uphill, by about half of its enthalpy's mean size, so a lack of growth, or etching, may be false even where they agree.", "doubt": "With no Hubbard U, rev-vdW-DF2 forms NiO from its elements with a static energy of -1.50 eV, 40% less in size than r²SCAN+rVV10's -2.51, so it may miss an oxide. The precursor's carbon has no sink in the model's main runs, so any that stays shuts the face, and limits the growth by assumption. A lack of deposition by the precursor alone, or a window's upper end, is therefore no sign that it's stable. In the other limit, if its carbon can also become graphite with no barrier, which may be too easy, the precursor alone first goes on depositing at 150 °C in rev-vdW-DF2. Only bare C atoms and chains become graphite, so any other fragments can jam the face, and delay that by over 100 K. At 100 °C in optB88-vdW, where no growth is given, Ni starts to deposit within 200 more cycles, though perhaps not as the pure film. A functional was run so long at one temperature at most, so growth may start late at others too.", "rev-vdW-DF2": {"outcomes": {"50 °C": "no growth of Ni", "75 °C": "no growth of Ni, with solid C favoured", "100 to 175 °C": "self-limited growth, with solid C favoured", "200 to 325 °C": "self-limited growth", "350 to 550 °C": "unlimited growth, with solid C favoured", "575 to 650 °C": "unlimited growth, with solid C favoured; the precursor by itself deposits more if its residues can form Ni3C (which is unstable to its elements at 300 °C, and so stands for an impure film)"}, "°C": [100, 150, 200, 250, 300, 350, 400], "Ni in a cycle": [0.16, 6.9, 9.8, 11, 15, 32, 48], "Ni from the precursor alone, with no sink for its carbon": [0, 0, 0, 0.0098, 0.024, 0.048, 0.12], "the same if its residues can form solids": [0, 0, 0.37, 0.67, 0.75, 0.88], "Ni from the precursor alone, if its residues can form solids, and its carbon graphite, with no barrier": [0, 0.19, 0.34, 0.46, 0.6, 0.7, 0.84], "still_changing_in_the_last_cycle": "100 to 125 °C", "C left in broken ligands by its first dose": [11, 11, 11, 9.6, 7.8, 8.6, 9.5], "at_75_°C_where_the_cycles_give_no_growth": {"left_on_each_nm2": {"I*": 3.5, "CH3C*": 3.1, "CH3N(C)CH2CCH*": 2.1, "H*": 1.4}}}, "r²SCAN+rVV10": {"outcomes": {"50 to 75 °C": "no growth of Ni, with solid NiO favoured", "100 to 125 °C": "no growth of Ni, with solid C favoured", "150 to 175 °C": "self-limited growth, with solid C favoured", "200 to 650 °C": "self-limited growth"}, "°C": [100, 150, 200, 250, 300, 350, 400], "Ni in a cycle": [0, 0.47, 1.7, 1.3, 1.3, 1.6, 2.1], "Ni from the precursor alone, with no sink for its carbon": [0, 0, 0, 0, 0, 0, 0], "Ni from the precursor alone, if its residues can form solids, and its carbon graphite, with no barrier": [0.021, 0.028, 1.9, 11, 120, 1100, 7400], "C left in broken ligands by its first dose": [11, 12, 11, 9.3, 9.0, 9.1, 9.5], "at_125_°C_where_the_cycles_give_no_growth": {"left_on_each_nm2": {"I*": 4.9, "CH3N(C)CH2CCH*": 3.1, "H*": 0.71, "C2H2*": 0.28}, "most_limiting_step": "dmap* → CH3N(CH3)CH2C(CH3)O* + H*, in the dose and purge of Ni(dmap)2. Its barrier on the bare face is 1.00 eV. Made ten times faster both ways, it raises the growth a few cycles later from 0.075 to 0.2, the most of 40 tried that pile up no residue. Over the last 20 of 200 more cycles the mean growth is 0.2 with that haste, and 0.075 without."}}, "optB88-vdW": {"outcomes": {"50 °C": "no growth of Ni", "75 to 100 °C": "no growth of Ni, with solid C favoured", "125 to 200 °C": "self-limited growth, with solid C favoured", "225 to 325 °C": "self-limited growth", "350 to 650 °C": "unlimited growth, with solid C favoured"}, "°C": [100, 150, 200, 250, 300, 350, 400], "Ni in a cycle": [0, 8.2, 16, 14, 18, 44, 64], "Ni from the precursor alone, with no sink for its carbon": [0.024, 0, 0.021, 0.27, 0.66, 3.6, 12], "the same if its residues can form solids": [0.024, 0, 0.84, 2.0, 3.5, 4.1, 4.4], "Ni from the precursor alone, if its residues can form solids, and its carbon graphite, with no barrier": [0.024, 0.25, 0.8, 1.8, 2.9, 3.6, 4.0], "atoms a nm² in a cycle with longer doses of Ni(dmap)2": {"300 °C": {"times as long": [1, 10, 100], "Ni": [18, 48, 160]}, "325 °C": {"times as long": [1, 10, 100], "Ni": [28, 66, 280]}}, "still_changing_in_the_last_cycle": "125 °C", "C left in broken ligands by its first dose": [11, 11, 11, 10, 7.4, 8.9, 9.4], "at_100_°C_where_the_cycles_give_no_growth": {"left_on_each_nm2": {"I*": 4.2, "CH3C*": 3.1, "CH3N(C)CH2CCH*": 2.0, "CH3N(C)CH2CH(CH3)O*": 0.2}, "Ni in a cycle, as the mean of the last 20 of 200 more": 0.26}}, "RPBE": {"outcomes": {"50 to 650 °C": "no growth of Ni"}, "°C": [100, 150, 200, 250, 300, 350, 400], "Ni in a cycle": [0, 0, 0, 0, 0, 0, 0], "Ni from the precursor alone, with no sink for its carbon": [0, 0, 0, 0, 0, 0, 0], "Ni from the precursor alone, if its residues can form solids, and its carbon graphite, with no barrier": [0, 0, 0, 0, 0, 0, 0], "C left in broken ligands by its first dose": [0, 0, 0, 0, 0, 0, 0], "at_400_°C_where_the_cycles_give_no_growth": {"left_on_each_nm2": {"I*": 2.5}, "most_limiting_step": "Ni(dmap)2* → Ni(CH3N(CH3)CH2C(CH3)O)(dmap)* + H*, in the dose and purge of Ni(dmap)2. Its barrier on the bare face is 0.63 eV. Made ten times faster both ways, it raises the growth a few cycles later from -5.2e-06 to 0.00089, the most of 36 tried that pile up no residue. Over the last 20 of 200 more cycles the mean growth is 0.00089 with that haste, and -5.2e-06 without."}}, "rev-vdW-DF2, if every adsorbate crowds every other": {"50 °C": "no growth of Ni", "75 to 125 °C": "no growth of Ni, with solid C favoured", "150 to 200 °C": "self-limited growth, with solid C favoured", "225 °C": "self-limited growth", "250 to 350 °C": "self-limited growth; the precursor by itself deposits more if its residues can form Ni3C (which is unstable to its elements at 300 °C, and so stands for an impure film)", "375 °C": "growth; the deposit rises steeply with a longer dose of Ni(dmap)2, to several layers; the precursor by itself deposits more if its residues can form Ni3C (which is unstable to its elements at 300 °C, and so stands for an impure film)", "400 to 475 °C": "self-limited growth; the precursor by itself deposits more if its residues can form Ni3C (which is unstable to its elements at 300 °C, and so stands for an impure film)", "500 to 650 °C": "unlimited growth, with solid C favoured; the precursor by itself deposits more if its residues can form Ni3C (which is unstable to its elements at 300 °C, and so stands for an impure film)"}, "rev-vdW-DF2, if a metal atom can join or leave the film with one halogen, as at a kink": {"50 °C": "no growth of Ni", "75 °C": "no growth of Ni, with solid C favoured", "100 to 175 °C": "self-limited growth, with solid C favoured", "200 to 325 °C": "self-limited growth", "350 to 550 °C": "unlimited growth, with solid C favoured", "575 to 650 °C": "unlimited growth, with solid C favoured; the precursor by itself deposits more if its residues can form Ni3C (which is unstable to its elements at 300 °C, and so stands for an impure film)"}}, "one_simulated_cycle": {"about": "Cycle 4 of rev-vdW-DF2's simulation at 275 °C, on each nm². Only the largest amounts are given.", "doses": [{"dose": "Ni(dmap)2", "gases_given_off_less_taken_up": {"CH3N(CH3)CH2C(CH3)O(g)": 22, "H2(g)": 22, "Ni(dmap)2(g)": -12, "HCN(g)": 2.2, "CO2(g)": 0.43, "CO(g)": 0.38, "H2O(g)": 0.2}, "left_after_its_purge": {"I*": 4.7, "CHC*": 2.0, "C2*": 1.9, "O*": 0.76}}, {"dose": "CH3CH2I", "gases_given_off_less_taken_up": {"H2(g)": 1.2, "CH3CH2I(g)": -0.57, "C2H4(g)": 0.2, "I2(g)": 0.18, "CO(g)": 0.18, "CO2(g)": 0.045, "HI(g)": 0.014}, "left_after_its_purge": {"I*": 4.9, "C2*": 2.5, "CHC*": 1.7, "O*": 0.49}}, {"dose": "H2", "gases_given_off_less_taken_up": {"H2(g)": -13, "CH4(g)": 5.0, "C2H4(g)": 1.7, "H2O(g)": 0.49, "HI(g)": 0.19}, "left_after_its_purge": {"I*": 4.7}}]}, "simulated_window_up_to_400_°C": {"rev-vdW-DF2": "200 to 325 °C", "r²SCAN+rVV10": "200 to 400 °C", "optB88-vdW": "225 to 325 °C", "RPBE": "none", "agreement": "The functionals disagree on whether there is one.", "rev-vdW-DF2, if every adsorbate crowds every other": "225 °C", "rev-vdW-DF2, if the steps whose tops weren't found have no barrier": "200 to 325 °C", "rev-vdW-DF2, if a metal atom can join or leave the film with one halogen, as at a kink": "200 to 325 °C", "what the precursor's own deposition leaves of each window if its carbon can also become graphite with no barrier": {"rev-vdW-DF2": "200 to 325 °C", "r²SCAN+rVV10": "none", "optB88-vdW": "225 to 325 °C"}, "caveat": "Within rev-vdW-DF2's window, a long dose of the precursor by itself favours solid C. It might go on decomposing on that solid, which the model can't show, so a real window may end far lower.", "solids_within_a_cycle": "At 275 °C rev-vdW-DF2 favours solid C after Ni(dmap)2, by 1.07 eV an atom; and C after CH3CH2I, by 1.00 eV an atom. The model keeps such atoms on top, for another dose to remove, so a real film may be less pure, or that solid.", "self-limited growth, without the window's other conditions": {"rev-vdW-DF2": "100 to 325 °C", "r²SCAN+rVV10": "150 to 400 °C", "optB88-vdW": "125 to 325 °C", "RPBE": "none"}}}